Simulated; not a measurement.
{"material": "amorphous W₅₀Ir₄₀Au₁₀", "nominal_atomic_percent": {"Au": 10.0, "Ir": 40.0, "W": 50.0}, "how_its_cells_were_made": "The learned potential PET-MAD-S 1.6 cooled 6 melts of about 100 atoms (starting temperature 2600 to 2900 K) at 21 to 190 K/ps, with its pressure corrected to DFT's, to 45% of their starting temperature, and then to 300 K in a few ps. VASP, in r²SCAN at one k-point, without spin, then relaxed each glass's atoms and volume at 0 K. So fast a quench leaves more disorder than a real glass has, and the composition may really crystallise or unmix.", "cell": "Number 2 of 6. One cell's values scatter about the glass's.", "atoms_in_the_cell": {"Au": 10, "Ir": 40, "W": 50}, "structure": {"method": "A learned potential's quench, relaxed in r²SCAN by VASP.", "cubic_cell_side_angstrom": 11.697, "positions_angstrom": {"Au": [[5.49, 4.91, 5.27], [8.89, 5.83, 5.07], [3.03, 5.81, 5.96], [9.77, 6.98, 2.65], [7.44, 4.88, 3.01], [9.71, 9.94, 2.77], [0.12, 10.9, 9.89], [8.06, 7.37, 7.11], [7.46, 8.11, 4.35], [2.05, 1.8, 11.38]], "Ir": [[7.14, 8.94, 10.49], [3.61, 2.97, 4.75], [10.0, 3.45, 4.21], [10.33, 8.42, 5.21], [7.75, 11.37, 8.91], [1.71, 6.4, 8.32], [11.25, 5.31, 9.49], [9.12, 1.12, 5.41], [3.9, 2.27, 9.35], [11.55, 9.8, 0.68], [0.37, 4.49, 6.92], [0.54, 7.3, 1.18], [6.28, 4.62, 10.32], [5.72, 9.98, 5.37], [5.15, 0.1, 8.4], [3.61, 11.2, 0.47], [2.0, 9.09, 9.01], [5.83, 7.06, 8.99], [7.57, 11.16, 3.83], [6.51, 2.0, 9.77], [10.89, 2.6, 8.59], [3.18, 1.61, 2.29], [10.58, 1.0, 3.13], [5.92, 0.57, 1.91], [5.42, 2.57, 7.09], [5.6, 1.29, 4.48], [8.07, 5.44, 0.42], [1.85, 10.39, 5.35], [4.55, 9.6, 9.94], [2.92, 4.39, 2.31], [7.35, 10.05, 1.15], [3.12, 6.66, 0.81], [3.81, 11.18, 3.72], [2.21, 2.48, 7.09], [11.34, 3.01, 11.1], [1.28, 7.85, 5.94], [3.58, 4.52, 10.88], [3.06, 8.99, 2.24], [11.68, 4.92, 2.5], [9.14, 1.45, 10.46]], "W": [[9.7, 3.3, 1.44], [1.23, 0.14, 7.48], [1.56, 1.17, 4.52], [1.7, 3.87, 9.19], [5.31, 3.26, 2.74], [9.43, 8.08, 0.1], [11.39, 7.91, 10.02], [11.56, 6.07, 4.82], [4.2, 4.74, 8.26], [8.65, 0.54, 1.33], [7.87, 2.03, 3.25], [8.6, 10.09, 6.23], [6.08, 11.48, 11.09], [3.59, 8.47, 4.81], [3.7, 9.69, 7.25], [5.43, 7.46, 6.34], [2.12, 9.08, 11.53], [2.87, 11.63, 9.64], [6.89, 0.38, 6.43], [5.44, 5.32, 1.01], [7.09, 7.45, 1.64], [3.77, 0.46, 6.19], [11.59, 9.47, 7.4], [7.26, 2.85, 0.53], [1.31, 4.69, 0.23], [9.29, 10.62, 11.03], [10.59, 5.68, 0.16], [8.29, 2.18, 7.87], [0.45, 8.79, 3.4], [8.59, 6.58, 9.67], [0.8, 2.46, 2.11], [4.74, 2.34, 0.23], [10.15, 0.08, 7.79], [3.53, 6.99, 9.9], [4.79, 6.67, 3.17], [6.3, 9.37, 7.93], [2.04, 6.61, 3.38], [11.19, 0.7, 0.53], [8.86, 3.94, 9.98], [11.35, 2.11, 6.08], [11.05, 11.01, 5.07], [6.84, 4.81, 7.83], [9.51, 4.56, 7.41], [7.64, 3.38, 5.52], [10.77, 6.93, 7.49], [9.32, 9.12, 8.85], [5.01, 8.33, 0.45], [1.34, 11.14, 2.46], [5.56, 9.47, 2.83], [1.25, 3.81, 4.61]]}}, "density": {"method": "The volume that VASP's r²SCAN gave after the learned potential's quench.", "known_error": "Against 31 measured amorphous metals it was 3% high on average, and its root-mean-square error in a change was 9%.", "g_per_cm3": 19.6}, "resistivity": {"method": "Calculated by the Kubo–Greenwood formula, in r²SCAN without spin, by our plane-wave PAW DFT code, at 500 eV on a shifted 3×3×3 mesh. The formula's delta function is broadened to a half-width of 0.1 eV at 1/e of its height. The conductivity is averaged over the axes. The structure is VASP's relaxed one, with no thermal motion, so the temperature enters only by the Fermi function. Spin–orbit coupling, localisation beyond the cell, and a real sample's impurities, voids and surfaces are left out.", "known_error": "It narrowly missed our bar on 93 measured amorphous metals with under 40% of Mn, Fe and Co. It was about 10% low on average, and the root-mean-square error of the logarithm was 26% (32% among films), against 53% for one constant. By a split made afterwards, the 71 that are based on transition metals give 21% against 28%, with 83% of clearly different pairs in the right order, where our bar is 85%. All ten that measure over 300 µΩ cm came out at 0.4 to 0.7 of that. Only one of the 93 held nitrogen, and none was a boride or phosphide of an early transition metal.", "cautions": ["Some of these results are doubtful; see the notes after them."], "at_300_k_microohm_cm": 168.0, "at_other_broadenings_microohm_cm": {"0.05 eV": 172.0, "0.2 eV": 157.0, "0.4 eV": 146.0}, "notes_on_the_results": {"cautions": ["In this cell, Bragg reflections are stronger than in most of our glasses, and such partial order can lower the resistivity.", "Among the checked alloys that were calculated at 100 to 200 µΩ cm, one constant did as well as this method (22%), so a small difference from another such alloy may not be real."]}}, "density_of_states": {"method": "Our sums over the same levels, in r²SCAN without spin, by our plane-wave PAW DFT code, each broadened by exp(−x²/s²) with s = 0.15 eV, and counting both spins.", "known_error": "It wasn't checked against measurements. A measured Sommerfeld coefficient is larger than the bare one, by the electrons' coupling to vibrations and spins.", "at_the_fermi_level_per_ev_and_atom": 0.66}, "run_times": ["r²SCAN ground state and Kubo–Greenwood sums in our DFT code (100 atoms): 404 s on 16 vCPUs (AMD EPYC)."]}